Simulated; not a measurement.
{"formula": "MgS", "space_group": "Fm-3m", "property": "relaxed structure and ground state", "method": {"name": "AM05", "program": "VASP 6.6.1", "in_general": "The crystal is relaxed with density functional theory in VASP, a plane-wave PAW code, using AM05, a GGA functional, with spin. DFT starts from a learned potential's guess (PET-MAD or PET-OMat) where that lies near the starting structure, and from the starting structure too where the guess goes far. A few collinear magnetic orders are tried wherever a moment survives, and the relaxation keeps the starting symmetry unless such an order lowers it. All this is at 0 K, for perfectly ordered crystals, without zero-point energy, spin–orbit coupling, a Hubbard U or long-range dispersion forces. VASP gives the energies, forces and stresses, and our own optimiser moves the atoms and the cell, with the stress corrected for the finite cutoff."}, "structure": {"cell": {"a": 5.193}, "sites": [["Mg", "4a", 0, 0, 0], ["S", "4b", 0.5, 0.5, 0.5]], "relaxed_in": "AM05", "starting_structure": "a measured one from the Crystallography Open Database", "before_relaxation": {"space_group": "Fm-3m", "cell": {"a": 5.203}, "sites": [["Mg", "4a", 0, 0, 0], ["S", "4b", 0.5, 0.5, 0.5]]}}, "values": {"volume_Å3_per_atom": 17.5, "density_g_per_cm3": 2.67, "band_gap_eV": 2.76, "least_direct_gap_eV": 3.7, "magnetic_order": "none"}, "measured": ["Measured at an unlisted temperature: a = 5.203 Å (Wyckoff, Crystal Structures, volume 1, 1963; COD 9008672). The relaxed volume is 0.6% smaller."], "notes_on_the_results": {"notes": ["Relaxed MgS: space group Fm-3m, 2 atoms in the primitive cell, 17.50 Å³ per atom, 2.67 g/cm³", "Neighbours: Mg has 6 S at 2.60 Å [MgS₆ octahedron]. S has 6 Mg at 2.60 Å. The shortest Mg–Mg distance is 3.67 Å.", "Elemental S couldn't be calculated in AM05, so there is no formation energy.", "Magnetism: no moments survive from a start with parallel spins.", "Band gap (AM05): 2.76 eV, indirect, from Γ to X. The least direct gap is 3.70 eV, at Γ."]}, "run_times": {"this_calculation": ["VASP, AM05 single point, 2 runs (2 atoms): 4 s (8×8×8 k-mesh) and 6 s (5×5×5 k-mesh, spin-polarised, light settings) on 16 vCPUs.", "The learned potential PET-OMat, finite-difference Hessian to precondition DFT's relaxation (2 atoms): 9 s on 4 vCPUs (AMD EPYC).", "VASP, AM05 relaxation (2 atoms, 5×5×5 k-mesh, 3 steps): 10 s on 16 vCPUs (AMD EPYC).", "VASP, AM05 single point with band energies (2 atoms, 6×6×6 k-mesh, bands at 108 k-points): 14 s on 16 vCPUs (Intel Xeon).", "Together these used 9.7 vCPU-minutes."]}}